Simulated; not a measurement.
{"material": "WB₂ on AlGaN₂(0001)", "family": "contacts to nitride semiconductors", "design": {"semiconductor": "AlGaN2", "face": "(0001)", "contact": "WB2"}, "name": "WB₂ on AlGaN₂(0001)", "semiconductor": "AlGaN2", "semiconductor_face": "(0001)", "contact": "WB2", "contact_structure": "relaxed from COD 1510852", "contact_space_group": "P6_3/mmc", "spin": "none, so any magnetic order is left out", "terminating_element": null, "segregated_element": null, "method": "Periodic cells of alternating semiconductor and contact, each with two interfaces and its own orientation of the contact, which takes the strain. The learned potential PET-MAD chose each cell's endings and arrangement. Our DFT code then relaxed all but the semiconductor's middle in r²SCAN (PAW, 480 eV). A barrier joins r²SCAN's Fermi level to the bulk's HSE06 band edges through the electrostatic potential in that middle, with spin–orbit coupling in the valence edge. It is the named face's, and the interface energy is the mean of that face's and the opposite one's. The interface energy is against the bulk semiconductor and the strained contact, whose strain energy is the learned potential's, at the chemical potentials given, which are in the middle of any range that is left free, and against the pure element for any added atoms. That with no reservoir has each cell at the potentials that favour it least, of those that the two crystals allow with the difference between the two mixed elements held as given. A relaxation has settled once its forces are under 0.12 eV/Å and the next step promises under 0.03 eV, or once they are under 0.35 eV/Å and two steps have gained under 0.03 eV.", "check_against_measurements": {"summary": "This method failed its comparison with measurements on such contacts. Against published electron barriers of 13 contacts on GaN and AlN, it was 1.16 eV off (root mean square), though studies of n-type and p-type layers differ by more than that among themselves. Within one study, the difference between two contacts was 1.00 eV off, which is worse than the 0.42 eV of predicting none. AlGaN₂, BN, most compounds and interface energies are unchecked. That comparison came before the search was made to favour stoichiometric faces, and a rerun of most of its cases was still worse than predicting none. The calculated gaps of GaN and AlN are 3.15 and 5.61 eV, against a measured 3.43 (Liu et al., MRS Proceedings) and 6.02 (Physical Review B 82, 075208, 2010). So these values are this method's, and aren't known to be a real contact's.", "properties": {}}, "notes": ["with one cell, the barrier is that of the arrangement found, and another search could give a different one", "across this face the ordered alloy is a stack of pure planes, and each face is tried with only three of its four endings, so which parent compound's layer the contact meets, and a surplus of up to a plane, needn't be a preference", "on this polar face the barrier is rough, as the potential's slope in the semiconductor's middle is followed in a straight line to the face", "every interface is clean and at 0 K; the search lets the outer 3 to 4 Å of each crystal mix, which for a reactive metal can take up most or all of the contact, as that may be only 11 Å thick", "the search is short and can miss the lowest arrangement, and the barriers have no image lowering or band bending", "the k-mesh is shifted to leave out the zone's centre, so states at a band's very edge aren't sampled; a negative barrier means that the Fermi level lies in the band, and its size is rough", "VASP supplied the band edges' small steps from the k-mesh to the true extrema, and the spin–orbit shift", "the two mixed elements' chemical potentials differ as the energies of formation of AlN and GaN do, or as nearly as the contact allows", "in choosing the cells, any more or less N than a stoichiometric face has was priced at whichever end of the semiconductor's range of chemical potentials favours it least", "AlGaN₂ is an ordered crystal, which stands for the alloy with equal parts", "the search could add or remove outer atoms, so the element that meets the contact needn't be the one that usually ends this face"], "electron_barrier_eV": 2.21, "hole_barrier_eV": 1.97, "hse06_band_gap_eV": 4.18, "interface_energy_J_per_m2": 1.23, "interface_energy_with_no_reservoir_J_per_m2": 1.62, "values_are": "means over the cells", "cells_without_a_result": 0, "barrier_standard_error_eV": 0.27, "barrier_standard_error_is": "from the 0.27 eV by which such a contact's cells usually scatter", "chemical_potentials_against_the_elements_eV": {"Al": -2.6, "Ga": -0.65, "N": -0.65, "W": -0.5, "B": -0.25}, "cells": [{"contact_face": "(0001)", "contact_strains_percent": [4.5, 4.5], "area_angstrom2": 25.7, "formula": "Al12B41Ga15N27W18", "electron_barrier_eV": 2.21, "hole_barrier_eV": 1.97, "interface_energy_J_per_m2": 1.23, "rough_electron_barrier_at_the_opposite_face_eV": 0.7, "k_mesh": [6, 6, 1], "largest_force_eV_per_angstrom": 0.084, "relaxation_settled": true, "thickest_mixed_layer_angstrom": 0.0, "contact_atoms": 59, "contact_atoms_over_3.6_angstrom_from_the_semiconductors": 45, "structure_from_the_learned_potential": {"lattice_angstrom": [[0.0, 5.448, 0.0], [-4.718, -2.724, 0.0], [-1.582, -2.724, 45.46]], "species": ["B", "B", "B", "W", "W", "W", "B", "B", "B", "B", "B", "N", "N", "N", "Ga", "Ga", "Ga", "N", "N", "N", "Al", "Al", "Al", "N", "N", "N", "Ga", "Ga", "Ga", "N", "N", "N", "Al", "Al", "Al", "N", "N", "N", "Ga", "Ga", "Ga", "N", "N", "N", "Al", "Al", "Al", "N", "N", "N", "Ga", "Ga", "Ga", "N", "N", "N", "Al", "Al", "Al", "N", "N", "N", "Ga", "Ga", "Ga", "B", "B", "B", "B", "B", "B", "W", "W", "W", "B", "B", "B", "B", "B", "B", "W", "W", "W", "B", "B", "B", "B", "B", "B", "W", "W", "W", "B", "B", "B", "B", "B", "B", "W", "W", "W", "B", "B", "B", "B", "B", "B", "W", "W", "W", "B", "B", "B"], "cartesian_positions_angstrom": [[-1.56, 2.72, -15.271], [-0.006, -0.004, -15.27], [-3.142, 0.011, -15.27], [-4.635, -0.953, -13.683], [-3.144, 1.907, -13.682], [-1.647, -0.95, -13.682], [-1.569, 0.909, -12.545], [0.002, 3.633, -12.545], [-3.143, 0.113, -12.087], [-0.095, -0.056, -12.087], [-1.472, 2.667, -12.088], [-3.145, -0.004, -10.55], [0.004, 0.002, -10.55], [-1.576, 2.725, -10.55], [0.002, 1.815, -9.857], [-3.145, 1.818, -9.857], [-1.574, -0.91, -9.857], [0.002, 1.814, -7.916], [-3.145, 1.816, -7.916], [-1.573, 4.538, -7.916], [-1.572, 2.723, -7.311], [-3.145, -0.0, -7.311], [-0.0, -0.001, -7.311], [-3.147, 0.0, -5.436], [-0.001, 0.0, -5.436], [-1.574, 2.724, -5.436], [-4.719, -0.908, -4.751], [-1.574, 4.541, -4.751], [-3.146, 1.817, -4.751], [-4.718, -0.908, -2.798], [-1.573, 4.54, -2.798], [-3.145, 1.816, -2.798], [-3.145, 0.0, -2.226], [0.0, 0.0, -2.226], [-1.573, 2.724, -2.226], [-3.145, 0.0, -0.334], [0.0, 0.0, -0.334], [-1.573, 2.724, -0.334], [-4.718, -0.908, 0.334], [-1.573, 4.54, 0.334], [-3.145, 1.816, 0.334], [-4.718, -0.908, 2.3], [-1.573, 4.54, 2.3], [-3.145, 1.816, 2.3], [-3.145, 0.0, 2.872], [0.0, 0.0, 2.872], [-1.573, 2.724, 2.872], [-3.147, 0.001, 4.766], [-0.001, 0.001, 4.766], [-1.574, 2.725, 4.766], [-4.719, -0.906, 5.429], [-1.574, 4.541, 5.429], [-3.146, 1.818, 5.429], [-1.573, -0.907, 7.396], [-3.145, 1.817, 7.396], [-0.0, 1.817, 7.396], [-1.573, 2.726, 7.962], [-4.718, -2.723, 7.962], [-3.146, 0.001, 7.962], [-1.573, 2.726, 9.864], [-3.146, 0.002, 9.864], [-0.001, 0.002, 9.864], [-1.573, -0.906, 10.522], [-3.146, 1.818, 10.522], [-0.0, 1.818, 10.522], [-4.714, -0.908, 12.74], [-1.569, 4.54, 12.74], [-3.142, 1.816, 12.74], [-1.568, 0.907, 12.842], [-3.141, 3.631, 12.842], [-4.714, 0.907, 12.842], [-4.715, -2.721, 14.333], [-3.142, 0.003, 14.333], [-1.569, 2.727, 14.333], [-1.57, 4.54, 15.874], [-3.142, 1.816, 15.874], [-4.715, -0.908, 15.874], [-3.144, -0.001, 16.531], [-4.716, 2.723, 16.531], [-1.571, 2.723, 16.531], [-4.717, -0.908, 18.097], [-1.571, 4.54, 18.097], [-3.144, 1.816, 18.097], [-4.717, 0.909, 19.618], [-1.572, 0.909, 19.618], [-3.144, 3.633, 19.618], [-3.144, 0.002, 19.62], [-4.717, 2.726, 19.62], [-1.572, 2.726, 19.62], [-4.718, -0.907, 21.146], [-1.572, 4.541, 21.146], [-3.145, 1.817, 21.146], [-3.147, -0.0, 22.714], [-4.72, 2.724, 22.714], [-1.574, 2.724, 22.714], [-4.721, -0.909, 23.364], [-1.575, 4.539, 23.364], [-3.148, 1.815, 23.364], [-3.148, 0.001, 24.932], [-4.721, 2.725, 24.932], [-1.576, 2.725, 24.932], [-4.722, -0.905, 26.458], [-1.576, 4.542, 26.458], [-3.15, 1.818, 26.458], [-4.722, 0.91, 26.46], [-1.576, 0.91, 26.459], [-3.149, 3.634, 26.459], [-3.148, 0.002, 27.985], [-4.722, -2.718, 27.986], [-1.58, 2.726, 27.985], [-4.724, -0.91, 29.553], [-1.581, 4.543, 29.554], [-3.148, 1.819, 29.552]]}, "structure_relaxed_in_r2scan": {"lattice_angstrom": [[0.0, 5.448, 0.0], [-4.718, -2.724, 0.0], [-1.577, -2.721, 45.388]], "species": ["B", "B", "B", "W", "W", "W", "B", "B", "B", "B", "B", "N", "N", "N", "Ga", "Ga", "Ga", "N", "N", "N", "Al", "Al", "Al", "N", "N", "N", "Ga", "Ga", "Ga", "N", "N", "N", "Al", "Al", "Al", "N", "N", "N", "Ga", "Ga", "Ga", "N", "N", "N", "Al", "Al", "Al", "N", "N", "N", "Ga", "Ga", "Ga", "N", "N", "N", "Al", "Al", "Al", "N", "N", "N", "Ga", "Ga", "Ga", "B", "B", "B", "B", "B", "B", "W", "W", "W", "B", "B", "B", "B", "B", "B", "W", "W", "W", "B", "B", "B", "B", "B", "B", "W", "W", "W", "B", "B", "B", "B", "B", "B", "W", "W", "W", "B", "B", "B", "B", "B", "B", "W", "W", "W", "B", "B", "B"], "cartesian_positions_angstrom": [[-1.58, 2.728, -15.202], [0.011, 0.002, -15.203], [-3.141, -0.01, -15.203], [-4.614, -0.968, -13.619], [-3.146, 1.927, -13.624], [-1.669, -0.962, -13.624], [-1.57, 0.908, -12.517], [0.002, 3.631, -12.517], [-3.143, 0.114, -12.074], [-0.098, -0.059, -12.074], [-1.47, 2.665, -12.077], [-3.145, -0.004, -10.514], [0.004, 0.002, -10.514], [-1.577, 2.727, -10.517], [0.002, 1.815, -9.859], [-3.145, 1.819, -9.859], [-1.575, -0.909, -9.859], [0.001, 1.816, -7.899], [-3.145, 1.818, -7.898], [-1.574, 4.54, -7.898], [-1.572, 2.724, -7.315], [-3.145, 0.001, -7.316], [-0.0, -0.0, -7.316], [-3.145, 0.0, -5.426], [-0.0, 0.0, -5.426], [-1.572, 2.724, -5.426], [-4.718, -0.908, -4.756], [-1.573, 4.54, -4.756], [-3.145, 1.816, -4.756], [-4.718, -0.908, -2.798], [-1.573, 4.54, -2.798], [-3.145, 1.816, -2.798], [-3.145, 0.0, -2.226], [0.0, 0.0, -2.226], [-1.573, 2.724, -2.226], [-3.145, 0.0, -0.334], [0.0, 0.0, -0.334], [-1.573, 2.724, -0.334], [-4.718, -0.908, 0.334], [-1.573, 4.54, 0.334], [-3.145, 1.816, 0.334], [-4.718, -0.908, 2.3], [-1.573, 4.54, 2.3], [-3.145, 1.816, 2.3], [-3.145, 0.0, 2.872], [0.0, 0.0, 2.872], [-1.573, 2.724, 2.872], [-3.144, -0.001, 4.758], [0.001, -0.001, 4.758], [-1.571, 2.723, 4.758], [-4.717, -0.909, 5.433], [-1.571, 4.539, 5.433], [-3.144, 1.815, 5.433], [-1.57, -0.909, 7.386], [-3.142, 1.815, 7.386], [0.003, 1.815, 7.386], [-1.57, 2.723, 7.974], [-4.715, -2.725, 7.974], [-3.142, -0.001, 7.974], [-1.569, 2.722, 9.858], [-3.141, -0.002, 9.858], [0.004, -0.002, 9.858], [-1.568, -0.91, 10.55], [-3.141, 1.814, 10.55], [0.004, 1.814, 10.55], [-4.72, -0.906, 12.746], [-1.574, 4.542, 12.746], [-3.147, 1.818, 12.746], [-1.577, 0.911, 12.862], [-3.15, 3.635, 12.862], [-4.722, 0.911, 12.863], [-4.72, -2.723, 14.324], [-3.147, 0.002, 14.324], [-1.574, 2.726, 14.324], [-1.572, 4.541, 15.847], [-3.145, 1.817, 15.847], [-4.718, -0.908, 15.847], [-3.142, -0.001, 16.524], [-4.717, 2.724, 16.524], [-1.571, 2.724, 16.524], [-4.719, -0.905, 18.086], [-1.576, 4.543, 18.085], [-3.148, 1.817, 18.086], [-4.72, 0.91, 19.607], [-1.575, 0.91, 19.607], [-3.148, 3.634, 19.607], [-3.146, 0.001, 19.609], [-4.718, 2.725, 19.609], [-1.573, 2.725, 19.609], [-4.721, -0.906, 21.144], [-1.574, 4.542, 21.143], [-3.148, 1.819, 21.144], [-3.143, -0.001, 22.697], [-4.717, 2.722, 22.697], [-1.57, 2.724, 22.697], [-4.719, -0.905, 23.362], [-1.574, 4.542, 23.364], [-3.148, 1.817, 23.362], [-3.15, 0.003, 24.917], [-4.72, 2.726, 24.917], [-1.575, 2.726, 24.917], [-4.721, -0.904, 26.455], [-1.575, 4.542, 26.456], [-3.15, 1.817, 26.455], [-4.721, 0.91, 26.457], [-1.575, 0.91, 26.45], [-3.148, 3.634, 26.45], [-3.14, -0.002, 27.964], [-4.721, -2.719, 27.964], [-1.578, 2.724, 27.964], [-4.72, -0.899, 29.563], [-1.567, 4.538, 29.566], [-3.154, 1.813, 29.563]]}}], "notes_on_the_results": {"notes": ["the search could add or remove atoms at the chemical potentials given, as if from a reservoir, and the interface energy includes what that gained; had the two crystals been their only source, with pure elements left over or the alloy's proportions shifted, the same cells would give 1.62 J/m², or less if those elements reacted in turn"]}, "run_times": ["structure search with the learned potential PET-MAD, 2 runs (113 to 237 atoms): 855 to 1,834 s each on 16 vCPUs (AMD EPYC).", "r²SCAN relaxation in our DFT code (113 atoms): 271 s on 16 vCPUs (AMD EPYC).", "r²SCAN single point in our DFT code (113 atoms): 499 s on 16 vCPUs (AMD EPYC)."]}